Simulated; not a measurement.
{"formula": "La3NS3", "space_group": "Pnma", "property": "band gap under pressure", "method": {"name": "r²SCAN, from cells of slightly less and more volume with the shape and atoms relaxed, at 0 K", "program": "dft", "known_error": "In our tests of r²SCAN on nine mostly stiff crystals without moments, the gap's dE/d ln V was on average 1.0 eV from the measured one and its dE/dP 7 meV per GPa, though a soft crystal's error per GPa can be many times that."}, "notes": ["The remaining notes are on the crystal's structure and ground state.", "The gap in r²SCAN is typically 20 to 30% too narrow, by our tests."], "values": {"gap_slope_with_pressure_meV_per_GPa": -113, "gap_slope_with_log_volume_eV": 5.61, "least_direct_gap_slope_with_log_volume_eV": 4.01, "hydrostatic_bulk_modulus_GPa": 49.7}, "structure": {"cell": {"a": 12.317, "b": 4.165, "c": 13.268}, "sites": [["La", "4c", 0.0364, 0.25, 0.1522], ["La", "4c", 0.0913, 0.25, 0.626], ["La", "4c", 0.226, 0.25, 0.8693], ["N", "4c", 0.0525, 0.25, 0.7978], ["S", "4c", 0.0751, 0.25, 0.3925], ["S", "4c", 0.2681, 0.25, 0.203], ["S", "4c", 0.3579, 0.25, 0.5003]], "relaxed_in": "r²SCAN", "starting_structure": "a calculated one from the Materials Project"}, "ground_state": {"method": "r²SCAN", "program": "dft", "energy_above_hull_meV_per_atom": 0, "band_gap_eV": 1.66, "magnetic_order": "none"}, "notes_on_the_results": {"notes": ["With 2% less and more volume (steps of 0.02 in ln V), and the shape and atoms relaxed, the pressure changes by +1.05 and −0.93 GPa, which is a bulk modulus of 49.7 GPa. Each 1% of volume changes a by 0.66%, b by −0.02% and c by 0.36%.", "The r²SCAN gap changes by −112 meV when squeezed and by +113 meV when stretched, so dE/d ln V is 5.61 eV and dE/dP is −112.9 meV per GPa.", "The least direct gap changes by −79 meV when squeezed and by +81 meV when stretched, so its dE/d ln V is 4.01 eV and its dE/dP is −80.6 meV per GPa."]}, "run_times": {"this_property": ["r²SCAN relaxation in a fixed cell, 6 runs (28 atoms, 81 k-points): from 21 s (3 steps) to 50 s (5 steps) on 16 vCPUs (AMD EPYC), summing to 4.0 min.", "r²SCAN single point with band energies, 3 runs (28 atoms, bands at 15 k-points): from 14 s (12 k-points) to 18 s (20 k-points) on 16 vCPUs (AMD EPYC), summing to 47 s.", "Together these used 76 vCPU-minutes."]}}